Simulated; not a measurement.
{"formula": "Mg4Ni3Pd", "space_group": "R-3m", "property": "magnetic moments under pressure", "method": {"name": "r²SCAN, from cells of slightly less and more volume with the shape and atoms relaxed, at 0 K", "program": "dft", "known_error": "In our tests of r²SCAN on three strongly magnetic metals, the net moment's fall with pressure was within 12% of the measured one in two of them, but three times too small in YFe₂, and in 29 crystals whose d ln m/d ln V was 1 or more, another meta-GGA found no magnetic order in half, and typically differed by a factor of two in the rest."}, "caution": "The crystal's structure or ground state is in some doubt; see the notes after the results.", "structure": {"cell": {"a": 4.319, "c": 21.179}, "sites": [["Mg", "6c", 0, 0, 0.1231], ["Mg", "6c", 0, 0, 0.3734], ["Ni", "3a", 0, 0, 0], ["Ni", "6c", 0, 0, 0.2507], ["Pd", "3b", 0, 0, 0.5]], "relaxed_in": "r²SCAN", "starting_structure": "a calculated one from the Alexandria database"}, "values": {"log_moment_slope_with_log_volume": 2.83, "hydrostatic_bulk_modulus_GPa": 97.8}, "ground_state": {"method": "r²SCAN", "program": "dft", "energy_above_hull_meV_per_atom": 64, "magnetic_order": "ferromagnetic"}, "notes_on_the_results": {"notes": ["With 2% less and more volume (steps of 0.02 in ln V), and the shape and atoms relaxed, in the same magnetic order, the pressure changes by +2.04 and −1.87 GPa, which is a bulk modulus of 97.8 GPa. Each 1% of volume changes a by 0.33% and c by 0.34%.", "The integral of the spin density's size, which is 0.15 μB per atom, changes by −5.64% when squeezed and by +5.69% when stretched, so d ln m/d ln V is 2.83. The net moment changes by −0.025 and +0.024 μB per formula unit.", "The remaining notes are on the crystal's structure and ground state.", "DFT often gives a metal weak moments that the real one lacks, so this one's may not be real."]}, "run_times": {"this_property": ["r²SCAN relaxation in a fixed cell, 5 runs (8 atoms, 864 k-points, spin-polarised): from 10 s (1 step) to 19 s (3 steps) on 16 vCPUs (AMD EPYC), summing to 72 s."]}}